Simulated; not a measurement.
{"formula": "Y4ZrP5", "space_group": "I4/mmm", "property": "plasma frequency and Fermi velocity", "method": {"name": "r²SCAN", "program": "The DFT code and BoltzTraP2 26.3.1", "known_error": "In our tests on 28 metals, its plasma frequencies missed the measured ones by 13% in the median and were mostly too high, most of all in the magnets Fe and FeSn, at 1.7 and 2.6 times the measured."}, "notes": ["BoltzTraP2 interpolated the bands from 245 irreducible k-points. The sums over the Fermi surface are at 300 K, without spin–orbit coupling. The plasma frequency is Drude's, unscreened. All electrons are taken to have one mean free path λ, which isn't calculated. Correlations that make electrons heavier are left out."], "structure": {"cell": {"a": 3.958, "c": 27.935}, "sites": [["Y", "4e", 0, 0, 0.199], ["Y", "4e", 0, 0, 0.4013], ["Zr", "2a", 0, 0, 0], ["P", "2b", 0, 0, 0.5], ["P", "4e", 0, 0, 0.0958], ["P", "4e", 0, 0, 0.3007]], "relaxed_in": "r²SCAN", "starting_structure": "a calculated one from the Alexandria database"}, "values": {"plasma_frequency_eV": 3.23, "rms_fermi_velocity_1e5_m_per_s": 6.81, "resistivity_times_mean_free_path_1e-16_ohm_m2": 32.9, "lowest_plasma_frequency_eV": 2.49, "highest_plasma_frequency_eV": 3.55, "resistivity_times_mean_free_path_along_best_axis_1e-16_ohm_m2": 28.2, "resistivity_times_mean_free_path_along_worst_axis_1e-16_ohm_m2": 49.1}, "ground_state": {"method": "r²SCAN", "program": "dft", "energy_above_hull_meV_per_atom": 26, "magnetic_order": "none"}, "notes_on_the_results": {"notes": ["The plasma frequency is 3.55 eV in the ab plane and 2.49 along c, with a root mean square of 3.23. On their own k-mesh, these sums have 0.19 states per eV and atom at the Fermi level.", "The resistivity times λ is 28.2 × 10⁻¹⁶ Ω m² in the ab plane and 49.1 along c, with a harmonic mean of 32.9."]}, "run_times": {"this_property": ["r²SCAN single point with band energies (10 atoms, 200 k-points, bands at 45 k-points): 14 s on 4 vCPUs (AMD EPYC).", "r²SCAN single point with band energies, 4 runs (10 atoms, 200 k-points): from 9 s (bands at 119 k-points) to 13 s (bands at 320 k-points) on 16 vCPUs (AMD EPYC), summing to 43 s.", "BoltzTraP2, band interpolation and Boltzmann transport, 3 runs (10 atoms, 6 bands): from 3 s (45 irreducible k-points) to 8 s (245 irreducible k-points) on 4 vCPUs (AMD EPYC), summing to 15 s.", "Together these used 13 vCPU-minutes."]}}